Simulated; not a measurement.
{"formula": "Sc4GeN3", "space_group": "P6_3/mmc", "property": "optical response and colour of a metal", "method": {"name": "r²SCAN", "program": "dft", "known_error": "In our tests on 21 metals, its reflectance near 633 nm missed the measured one by 4 percentage points in the median, but by 19 to 28 in copper, TiN and AuAl₂, and in an earlier test by 38 in VN."}, "notes": ["The spectrum is that of independent particles, without local fields or spin–orbit coupling. The free electrons' damping isn't calculated, but taken as 0.1 eV. The transitions between bands are smeared by 0.1 eV, and their lifetimes, which would smooth peaks and dips, are left out.", "A reflectance is a flat surface's at normal incidence, and the colour is that of its mirror reflection in daylight. They and ε are means over polarisations. The film is free-standing and has that mean ε, and the sunlight is AM1.5G. The sphere is far smaller than the wavelength, and a value for a range is a mean over photon energy.", "The lowest plasmon is taken as the first energy at which ε₁ rises through zero with an ε₂ under 2, or under 5 if that zero is sharp. The strongest peak of energy loss can lie far higher. Over 8 eV ε₁ often grazes zero, so the plasmon can be many eV wide, and another zero could have counted. Its energy hasn't been tested against measurement."], "values": {"unscreened_plasma_energy_of_free_electrons_eV": 3.37, "least_unscreened_plasma_energy_over_polarisations_eV": 1.44, "polarisation_of_plasmon_and_onset": "across c", "lowest_plasmon_eV": 13.61, "interband_onset_eV": null, "reflectance_percent": {"450 nm": 34, "550 nm": 37, "633 nm": 44, "650 nm": 45}, "permittivity_at_633_nm": {"ε1": -2.3, "ε2": 7.5}, "interband_ε2": {"0.5 eV": 29, "0.75 eV": 27, "1 eV": 25, "1.25 eV": 25, "1.5 eV": 18, "2 eV": 7.0, "3 eV": 6.4, "5 eV": 6.2}, "plasmonic_quality_−ε1/ε2_at_633_nm": 0.31, "colour_CIELAB": {"L*": 68, "a*": 6, "b*": 6, "C*": 9}, "sunlight_absorbed_by_an_opaque_piece_percent": 51, "daylight_through_a_10_nm_film_percent": 53, "width_of_hyperbolic_range_eV": 0.0, "absorption_of_a_small_sphere_in_water_um2_per_um3": {"400 to 700 nm": 23, "700 to 1350 nm": 8.3}, "mean_interband_ε2_from_800_to_2500_nm": 25}, "structure": {"cell": {"a": 3.212, "c": 23.861}, "sites": [["Sc", "4e", 0, 0, 0.1584], ["Sc", "4f", "1/3", "2/3", 0.0528], ["Ge", "2c", "1/3", "2/3", 0.25], ["N", "2a", 0, 0, 0], ["N", "4f", "1/3", "2/3", 0.6106]], "relaxed_in": "r²SCAN", "starting_structure": "a calculated one from the Open Quantum Materials Database"}, "ground_state": {"method": "r²SCAN", "program": "dft", "energy_above_hull_meV_per_atom": 31, "magnetic_order": "none"}, "notes_on_the_results": {"notes": ["The free electrons' plasma energy is 3.37 eV (4.0 across c and 1.4 along c). The plasmon is given for light polarised across c, where the crystal conducts best. That polarisation's ε₁ first rises through zero at 2.41 eV, but with an ε₂ of 6.6 that is too damped to count as a plasmon. The lowest zero that is sharp, or has little loss, is the plasmon at 13.61 eV. By axis, the lowest plasmons are: none under 8 eV (a zero at 2.41 eV is too damped) across c and 1.74 eV (a zero at 0.21 eV is too damped) along c.", "Up to 8 eV, the mean ε₂ of the transitions between bands has local peaks of 30 at 0.6 eV and 8.0 at 5.4 eV. For light polarised across c, the ε₂ of the transitions between bands is already over 1 at 0.3 eV, the lowest energy that is looked at, so no onset is given. A clear window, in which it stays under 1 just above the plasmon, is looked for only where the plasmon lies under 5 eV.", "At 633 nm, by axis, ε is −5.5 + 9.4i across c and 4.0 + 3.7i along c. Depending on the polarisation, it reflects 57% across c and 19% along c, a contrast of 37 points by the unrounded values.", "Between 0.5 and 5 eV, a small sphere of it in water absorbs with its most prominent peak at 3.56 eV, where its cross-section for each volume is 31 μm² per μm³ and ε is 2.4 + 4.9i for the polarisation that absorbs most. By 5 eV that cross-section has risen further, to 38. The sphere's plasmon needs ε₁ near −3.5 and a small ε₂.", "From 6.79 eV to 7.83 eV, ε₁ is negative for one polarisation and positive for another, and that is the widest of several such stretches. But to count as hyperbolic it has to be larger in size than ε₂ in both, and no such range is 0.05 eV wide. Within that stretch it comes nearest at 6.99 eV, where ε is 1.2 + 6.5i across c and −1.5 + 8.0i along c."]}, "run_times": {"this_property": ["r²SCAN single point with independent-particle optics (16 atoms, 392 k-points, 107 empty bands): 46 min on 4 vCPUs (AMD EPYC)."]}}